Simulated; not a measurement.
{"formula": "Fe7Ti3O15", "space_group": "Cc", "property": "refractive index and optical absorption", "method": {"name": "r²SCAN+U by independent particles, moved to HSE06's gap, without excitons, local fields, phonons or spin–orbit coupling", "program": "dft", "known_error": "We have no test on magnets, and in our tests on 54 other crystals with direct gaps over 1.2 eV, it missed the refractive index measured below the gap by 3% on average."}, "notes": ["Those differ slightly, which adds to the error of any difference between the runs, and can by itself fail a check.", "In a magnet one shift for all transitions is crude, and those within an ion's own shell, which colour many such crystals, are missing.", "The onsets share the error of HSE06's gap. In our tests on 44 magnetic insulators of 3d metals, HSE06 missed the measured gap, mostly an edge of absorption, by 0.7 eV on average, and was usually too wide.", "Coordinates of k are in the reciprocal axes of the conventional cell.", "The remaining notes are on the crystal's structure and ground state.", "In our tests on oxides, the gap in r²SCAN with a U missed measured ones by 0.5 eV on average, and was about as often too wide as too narrow.", "r²SCAN+U can choose the wrong magnetic order, or give one to a crystal that really has none."], "caution": "Some of these results are doubtful; see the notes after them.", "structure": {"cell": {"a": 9.663, "b": 5.093, "c": 21.195, "beta": 94.5}, "sites": [["Fe", "4a", 0, 0.2354, 0], ["Fe", "4a", 0.0952, 0.2545, 0.4435], ["Fe", "4a", 0.1079, 0.2615, 0.3017], ["Fe", "4a", 0.1976, 0.239, 0.7427], ["Fe", "4a", 0.2008, 0.2495, 0.6005], ["Fe", "4a", 0.2974, 0.235, 0.9], ["Fe", "4a", 0.3989, 0.2498, 0.1991], ["Ti", "4a", 0.2948, 0.2453, 0.0378], ["Ti", "4a", 0.4003, 0.2661, 0.3421], ["Ti", "4a", 0.4938, 0.2408, 0.6447], ["O", "4a", 0.0228, 0.0894, 0.7856], ["O", "4a", 0.0544, 0.4365, 0.2184], ["O", "4a", 0.0769, 0.0789, 0.6596], ["O", "4a", 0.1178, 0.3978, 0.0887], ["O", "4a", 0.1567, 0.0649, 0.5212], ["O", "4a", 0.1762, 0.4047, 0.9658], ["O", "4a", 0.2223, 0.1239, 0.3827], ["O", "4a", 0.2534, 0.4472, 0.8163], ["O", "4a", 0.2822, 0.0986, 0.2624], ["O", "4a", 0.3192, 0.3729, 0.6808], ["O", "4a", 0.3496, 0.048, 0.1139], ["O", "4a", 0.3768, 0.4256, 0.5621], ["O", "4a", 0.4197, 0.1133, 0.9862], ["O", "4a", 0.4513, 0.4584, 0.4141], ["O", "4a", 0.4855, 0.0627, 0.8582]], "relaxed_in": "r²SCAN+U (U = 2.5 eV on Fe and 1.4 eV on Ti)", "starting_structure": "a calculated one from the Materials Project"}, "values": {"refractive_index_at_long_wavelengths": 2.44, "electronic_permittivity": 5.96, "refractive_index_at_589_nm": 2.55, "refractive_index_at_589_nm_by_polarisation": {"along b": 2.51, "nearly perpendicular to the bc plane": 2.51, "at 3° from c": 2.63}, "birefringence_at_long_wavelengths": 0.139, "birefringence_at_589_nm": 0.126, "abbe_number": null, "onset_of_direct_absorption_at_1_per_μm_eV": 1.53, "onset_above_band_gap_eV": 0.2, "onset_of_direct_absorption_at_10_per_μm_eV": 2.68, "direct_absorption_at_589_nm_per_μm": 1.3, "efficiency_of_an_ideal_solar_cell_0.5_μm_thick_by_direct_absorption_percent": 25.7}, "ground_state": {"method": "r²SCAN+U", "program": "dft", "energy_above_hull_meV_per_atom": 30, "magnetic_order": "antiferromagnetic"}, "notes_on_the_results": {"notes": ["Every transition is moved up by 0.46 eV, which makes the least direct gap 1.33 eV, as in HSE06. That is also its band gap.", "The transition across r²SCAN+U's least direct gap, at a point near k = (0.12, 0.36, −0.42), is forbidden or nearly so: its Kane energy 2|p|²/m is under 0.01 eV. No transition at that point up to 3.0 eV higher has a mean Kane energy of 1 eV.", "Some polarisation reaches 1 per μm at 1.43 eV, and at 1.69 eV all of them do, a spread of 0.26 eV. The first polarisation lies at 9° from c and the last at 18° from a, 85° apart. In between, the strongest absorption falls back to 0.96 per μm, at 1.48 eV.", "Up to 8 eV, the mean ε₂, smoothed by 0.1 eV, has peaks of 1.4 at 1.8 eV, 3.5 at 3.1 eV and 5.5 at 4.9 eV.", "Light of 589 nm lies above the direct gap, so the index there is the real part of a complex one, which we haven't tested and which can change fast with the wavelength. The mean index rises by 0.4968 from 656 to 486 nm, for an Abbe number of 3.1, which doesn't count, since the crystal absorbs at or near those wavelengths.", "Sunlight (AM1.5G) offers 35.2 mA/cm² above the band gap of 1.33 eV, of which a film 500 nm thick on a mirror, with no reflection at its front, absorbs 27.1. With only the radiative loss of a perfect absorber with that gap, a film's efficiency would be 25.7%."]}, "run_times": {"this_property": ["HSE06 single point with band energies (50 atoms, 16 k-points, bands at 7 k-points, spin-polarised): 5.9 min on 32 vCPUs (AMD EPYC).", "PBEsol+U single point, 2 runs (50 atoms, 9 k-points, spin-polarised): 66 to 96 s each on 4 vCPUs (Intel Xeon).", "PBEsol+U search for the lowest filling of the orbitals (50 atoms, 9 k-points, spin-polarised, light settings): 10 min on 4 vCPUs (Intel Xeon Platinum 8375C).", "HSE06 single point with band energies (50 atoms, 16 k-points, bands at 8 k-points, spin-polarised): 17 min on 32 vCPUs (AMD EPYC).", "r²SCAN+U single point with independent-particle optics (50 atoms, 80 k-points, 20-point k-mesh for the optics, 462 bands, k·p interpolation between the k-points, spin-polarised): 4.4 min on 16 vCPUs (AMD EPYC).", "r²SCAN+U single point with independent-particle optics (50 atoms, 80 k-points, 1 k-point for the optics, 161 empty bands, spin-polarised): 54 s on one H100 GPU.", "Together these used 14 vCPU-hours and 54 s of an H100."]}}